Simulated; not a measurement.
{"formula": "MgGeO3", "space_group": "Pbca", "property": "point defect", "of": {"defect": "Sb on Ge's site", "site": ["Ge", "8c", 0.0406, 0.7293, 0.6547]}, "method": {"name": "DD-RSH-CAM supercell at one k-point, with the atoms held where r²SCAN left them after a search in PBEsol, and corrected for its size", "program": "Our DFT code for the hybrid's energies, with VASP 6.6.1 for the search and the defect's orbitals, our DFT code for the band gap and the permittivities, and pydefect 0.10.1 for the correction", "known_error": "Seventeen donors' levels were 0.19 eV from measured ones on average, but the six deeper than 0.1 eV were 0.4 off and the worst 1.7. Those checks against measurement, and any on this hybrid's levels in the notes, took its energies from VASP, and weren't repeated with our DFT code's, which are used here."}, "notes": ["Charges from +1 to −1 were calculated, in a supercell of 160 atoms whose images lie 10.4 Å apart. There, at one mean-value k-point, away from Γ, VASP relaxed twelve defect structures with PBEsol, and then, with r²SCAN, the best at each charge that the defect held. A relaxation stops, often at its first step in the second functional, once it is predicted to gain under 4 meV more in the first or 8 meV in the second, and that gain is counted. One that runs out of steps may have up to 50 meV left. The size correction (after Kumagai and Oba) uses a static permittivity of 7.6 to 8.0 by axis. Of two sites it is on the one that is lowest at a charge of +1, by 0.14 eV in PBEsol. Its other charges were started only there, and on another site its levels may differ.", "Only the nearest neighbours are listed, so longer bonds may be left out.", "In our tests on nine oxides of Zn, Cd or main-group metals, DD-RSH-CAM's gap was always wider than the measured one, by 0.7 eV on average. So this gap may be too wide, and levels may lie nearer one edge or both than is given.", "The remaining notes are on the crystal's structure and ground state.", "A real form can lie above another if it is made at high pressure or temperature. DFT can also misrank two forms, as r²SCAN puts rutile above anatase, and hcp Co above bcc.", "The gap in r²SCAN is typically 20 to 30% too narrow, by our tests."], "caution": "Some of these results are doubtful; see the notes after them.", "structure": {"cell": {"a": 5.344, "b": 18.852, "c": 8.947}, "sites": [["Mg", "8c", 0.1506, 0.1233, 0.1569], ["Mg", "8c", 0.1583, 0.1222, 0.5115], ["Ge", "8c", 0.0406, 0.7293, 0.6547], ["Ge", "8c", 0.1939, 0.0278, 0.8398], ["O", "8c", 0.0195, 0.6791, 0.1596], ["O", "8c", 0.0335, 0.6871, 0.4853], ["O", "8c", 0.1283, 0.5557, 0.678], ["O", "8c", 0.1616, 0.1931, 0.7085], ["O", "8c", 0.1696, 0.5696, 0.988], ["O", "8c", 0.184, 0.5647, 0.3379]], "relaxed_in": "r²SCAN", "starting_structure": "a calculated one from the Materials Project"}, "values": {"host_band_gap_eV": 7.15, "stable_charges": [1, 0, -1], "transition_levels": [{"charges": "+1/0", "above_valence_band_eV": 5.14, "below_conduction_band_eV": 2.0}, {"charges": "0/-1", "above_valence_band_eV": 5.53, "below_conduction_band_eV": 1.61}]}, "ground_state": {"method": "r²SCAN", "program": "our DFT code", "energy_above_hull_meV_per_atom": 6, "magnetic_order": "none"}, "notes_on_the_results": {"notes": ["VASP then ran DD-RSH-CAM on three of the defect's structures and on the perfect cell, with the atoms held. Those are the states that were stable in r²SCAN or might become so, and the hybrid hasn't tested any other charge. The valence-band top is the perfect cell's highest level, moved by r²SCAN's step from its k-point to the true top, and the gap of 7.1 eV is DD-RSH-CAM's by our DFT code. DD-RSH-CAM's share of exact exchange falls from 100% at short range to 32% at long range, which is the inverse of the crystal's electronic permittivity, and is half way between at 0.3 Å. Our DFT code then ran each of VASP's DD-RSH-CAM supercells again, with its own PAW files, starting from VASP's spins, and sought no other spin. The hybrid's energies and forces, the potentials for its size corrections and the perfect cell's levels are all our DFT code's. VASP's runs give only the shapes and heights of the defect's orbitals, which decide whether a state counts, and the atoms' shares of the spin.", "As the Fermi level rises through the gap, the defect's charge goes from +1 to 0, then −1. (+1/0) lies 5.14 eV above the valence-band top and 2.00 eV below the conduction-band bottom. (0/−1) lies 5.53 eV above the valence-band top and 1.61 eV below the conduction-band bottom.", "Counting from the valence-band top, the study from r²SCAN's energies, in HSE06's gap of 5.0 eV, has (+1/0) at 3.41 eV; (0/−1) at 3.85 eV. That puts (+1/0) 1.58 eV and (0/−1) 1.14 eV below HSE06's conduction-band bottom. That study's figures are by VASP.", "At a charge of +1, it has 4 O at 1.84 to 1.91 Å, where Ge had 4 O at 1.71 to 1.80 Å. At a charge of 0, with one unpaired electron and 76% of the atoms' spin on two O and one Sb, it has 4 O at 1.92 to 2.02 Å, where Ge had 4 O at 1.71 to 1.80 Å, and lies 0.4 Å off the site. At a charge of −1, it has 4 O at 1.97 to 2.13 Å, where Ge had 4 O at 1.71 to 1.80 Å, and lies 0.6 Å off the site.", "At a charge of −1, DD-RSH-CAM leaves a force of 1.0 eV/Å, net of any in the perfect cell, on an atom, so that state might gain up to some tenths of an eV by relaxing.", "The remaining notes are on the crystal's structure and ground state.", "The crystal lies 6 meV per atom above another structure of this formula, a measured one (COD 9000963) in space group C2/c."]}, "run_times": {"this_property": ["Our DFT code, r²SCAN DFPT permittivity and Born charges with their ground state (80 atoms, 12 k-points, further k-points of its own for the field's response): 1.8 min on 16 vCPUs (AMD EPYC).", "Our DFT code, RPA@r²SCAN dielectric matrix at one q-point with its ground state (80 atoms, 2 k-points, 3,760 empty bands, 100 eV screening cutoff): 11 min on 16 vCPUs (AMD EPYC).", "Our DFT code, DD-RSH-CAM single point (80 atoms, 8 k-points): 5.7 min on 32 vCPUs (AMD EPYC).", "Our DFT code, r²SCAN single point (80 atoms, 12 k-points): 13 s on 16 vCPUs (AMD EPYC).", "Our DFT code, HSE06 single point (80 atoms, 8 k-points): 3.9 min on 32 vCPUs (AMD EPYC).", "Our DFT code, r²SCAN single point with band energies (80 atoms, 24 k-points, bands at 4 k-points): 32 s on 16 vCPUs (AMD EPYC).", "Our DFT code, r²SCAN DFPT Γ-point phonons, permittivity and Born charges with their ground state (80 atoms, 12 k-points, further k-points of its own for the field's response): 18 min on 16 vCPUs (Intel Xeon).", "pydefect, finite-size charge corrections, 13 runs: 2 to 5 s each on 4 vCPUs (AMD EPYC), summing to 39 s.", "pydefect, finite-size charge corrections, 2 runs: 4 to 5 s each on 16 vCPUs (AMD EPYC).", "Our DFT code, DD-RSH-CAM single point of a supercell, 3 runs (160 atoms, 1 k-point): 24 to 72 min each on 4 vCPUs (Intel Xeon), summing to 2.1 h.", "Our DFT code, DD-RSH-CAM single point of a supercell (160 atoms, 1 k-point, spin-polarised): 9.9 min on 16 vCPUs (Intel Xeon).", "Its runs, timed or not, include those on the perfect crystal, and the semilocal search for the defect's structures."]}}